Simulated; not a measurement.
{"subject": "A step of wet etching: the Si–N bond of Si(OH)₃–NHSiH₃, attacked in water by HF, with 2 further water molecules", "context": "The cluster is a free molecule that stands for one site of silicon nitride, with no lattice to hold it. The etchant is met in dilute HF. Clusters and etchants are crossed systematically, so this needn't be a workable etch, and one step's rate isn't a film's etch rate.", "cluster_smiles": "O[Si:1](O)(O)[NH:2][SiH3]", "etchant_smiles": "[FH:3]", "numbered_atoms": "1 is the centre, 2 leaves it, and 3 or an atom like it attacks. Protons on N, O, S and halogens are free to move, so the names are of the starting forms.", "total_charge": 0, "method": {"search": "A learned potential (OrbMol-v2), with a correction for the solvent that we fitted to DFT, searched at random for the complexes, intermediates and saddles, with protons passing directly or by way of the other molecules. It kept only paths on which the named etchant breaks the named bond, though a water may bind the centre too, and which leave the cluster's other bonds whole. So an attack by another of the molecules, on another bond or on a capping group may be faster. Most of that search ran on a quicker network that we taught to copy the potential, which then refined the lowest. All structures are closed shells, so no path by way of radicals, or of the solid's own electrons and holes, was searched.", "structures_and_vibrations": "B3LYP-D4 in PySCF, in a C-PCM continuum of water with SMD's radii (but at least 2 Å for metals), then converged the lowest candidates, followed each saddle downhill to both its ends by relaxations in short steps, and gave the vibrations, by differences of its forces. Its basis is def2-SVP on H to F, and def2-TZVP on heavier atoms without the main groups' f functions, with diffuse functions on N, chalcogens and halogens. Every structure, vibration and energy here is from DFT or beyond. ", "energies": "Final energies are single points by PySCF, in the def2-TZVPD basis with density fitting, in SMD's continuum of water at 25 °C, with SMD18's radii for Br and I and at least 2 Å for each metal. Elements past Kr have def2's scalar-relativistic core potentials, and there is no other relativity, no spin–orbit coupling and no counterpoise correction. The second continuum is C-PCM, with 1.2 times the van der Waals radii (1.32 Å for H, and at least 2.4 Å for metals) and no surface tensions. The values in a vacuum are on the same structures. There most ions with two or more negative charges don't bind their last electrons, which only the basis holds in. CCSD(T) is a composite estimate of its basis limit in a vacuum, with ωB97M-V's solvation energy added: Hartree–Fock in quadruple zeta, MP2's correlation extrapolated from triple and quadruple zeta (both by PySCF), and Psi4's DLPNO-CCSD(T) less its local MP2 in triple zeta, with its normal cut-offs, but for a tight one on pairs and looser ones on triples. The bases are jun-cc-pV(n+d)Z for H, B to F and Al to Cl, cc-pwCVnZ for the d block, and aug-cc-pwCVnZ less its highest diffuse shell for the heavier p block, with core potentials from Cu on. The d block's outer cores and the heavier p block's d shells are correlated, and other cores are frozen. On 14 small reactions of ours, the local approximation was 0.014 eV (0.6% of their mean size) from canonical CCSD(T) on average, and at most 0.04 eV (3%), and bound every complex a little too weakly.", "charges_and_bond_orders": "Charges, Wiberg's bond orders (both in intrinsic atomic orbitals) and frontier levels are ωB97M-V's in SMD. Atoms are numbered by their lines in that point's own structure, and angles are in degrees.", "free_energies": "A free energy adds to each method's energy the zero-point and thermal terms of a rigid rotor and harmonic oscillator, with Grimme's free-rotor entropy for soft modes, at 1 mol/L. Each state is the lowest arrangement that was found for it, with no symmetry number or entropy of conformers, so values are for one bond. Changes of conformer and of hydrogen bonds, the moves of protons away from an intermediate's centre or within the reactants' and products' complexes, and a metal's uptake of water are all taken to be fast.", "barriers_and_rates": "The barrier is the largest rise in free energy along the path, from the separate reactants, their complex, or any intermediate that is reached before that rise's top. B3LYP-D4, with estimated thermal terms, judges which minima off the path are so reached. But where such a minimum seemed deep enough to raise the barrier, and its way in lay within about 30 kJ/mol of that top, ωB97M-V at 25 °C settles it for all methods. Every method's barrier is along the path that is lowest by ωB97M-V, which needn't be its own lowest. Rates are Eyring's, with no tunnelling or recrossing. The continuum is that of pure water at 25 °C at every temperature, which is a rough stand-in for a hot or concentrated bath, and its own entropy is counted in the energy. Bringing molecules together costs a gas's entropy here, so a barrier from the separate reactants probably grows too fast with temperature, by roughly 15 kJ/mol in 100 K, and these rates give no reliable activation energy."}, "known_errors": "These calculations missed their check against measurements, in every method. On 31 measured rates of molecules in water, ωB97M-V's barriers are 13 kJ/mol (17%) off on average, which is over a hundredfold in rate. It orders 49 of 53 clearly different pairs of molecules' rates rightly, but its differences are about as far off as the measured ones are large. Against 19 etch rates of Si, Ge and their compounds, each taken as one site's barrier, it's 27 kJ/mol (30%) off, and orders only 16 of 21 clear pairs rightly, so it doesn't predict selectivities. Its 22 activation energies are 30 kJ/mol (51%) too low on average. No molecule tested an oxidation, fluoride's attack on Si, or any bond of Si or Ge but Si–O, and nothing tested HfO₂, ZrO₂, a low-k film or any III–V compound but AlN. For Si–N bonds, ωB97M-V's barriers are 38 kJ/mol (40%) too low on average against six etch rates of silicon nitride, and they wrongly make it faster than silica in dilute HF. In our own tests, three new searches in place of the one, with an earlier and less thorough way of following them up, moved 102 barriers by 4 kJ/mol (6%) on average, 13 of them by over 10, and by at most 26. Converging and vibrating the structures again in a triple-zeta basis on every atom moved 21 smaller cases' barriers by 1.2 kJ/mol (1.4%) on average, and by at most 4. The forces leave out the grid's response. Adding it, on a finer grid, moved 34 structures' free energies by 0.3 kJ/mol on average (0.4% of a typical barrier), and by at most 3.", "separate_reactants": {"about": "The zero of every level is the cluster alone at 1 mol/L, and the etchant together with its waters at 1 mol/L, each in the continuum.", "cluster": {"centre": "Si2", "centre's_charge": 1.91, "centre's_neighbours": [{"atoms": "Si2–N5", "group": "NH(Si), which leaves", "length_ang": 1.702, "bond_order": 0.78, "charge": -1.22, "hydrogen_bonds_accepted": 0}, {"atoms": "Si2–O1", "group": "OH", "length_ang": 1.643, "bond_order": 0.74, "charge": -0.91, "hydrogen_bonds_accepted": 0, "angle_from_the_leaving_atom": 114}, {"atoms": "Si2–O3", "group": "OH", "length_ang": 1.643, "bond_order": 0.74, "charge": -0.91, "hydrogen_bonds_accepted": 0, "angle_from_the_leaving_atom": 103}, {"atoms": "Si2–O4", "group": "OH", "length_ang": 1.643, "bond_order": 0.74, "charge": -0.91, "hydrogen_bonds_accepted": 0, "angle_from_the_leaving_atom": 115}], "highest_filled_eV": -9.897, "lowest_empty_eV": 0.642}, "etchant_with_its_waters": {"molecules": "HF + 2 H₂O", "highest_filled_eV": -11.916}}, "mechanism": "associative: the centre takes a new group, and the bond breaks afterwards", "lowest_path_found": [{"point": "the reactants' complex", "molecules": "Si₂H₇NO₃ + HF + 2 H₂O", "free_energy_at_25_C_kJ_per_mol": {"ωB97M-V": 22.1, "PBE0-D3(BJ)": 16.0, "r²SCAN-D4": 14.0, "LC-ωPBE-D3(BJ)": 21.9, "CCSD(T)": 26.9, "ωB97M-V in C-PCM": 24.6}, "energy_without_thermal_terms_by_ωB97M-V_kJ_per_mol": -34.3, "centre": "Si2", "centre's_charge": 1.9, "centre's_neighbours": [{"atoms": "Si2–N5", "group": "NH(Si), which leaves", "length_ang": 1.703, "bond_order": 0.78, "charge": -1.21, "hydrogen_bonds_accepted": 0}, {"atoms": "Si2–O1", "group": "OH", "length_ang": 1.656, "bond_order": 0.7, "charge": -0.88, "hydrogen_bonds_accepted": 1, "angle_from_the_leaving_atom": 104}, {"atoms": "Si2–O3", "group": "OH", "length_ang": 1.631, "bond_order": 0.78, "charge": -0.93, "hydrogen_bonds_accepted": 0, "angle_from_the_leaving_atom": 112}, {"atoms": "Si2–O4", "group": "OH", "length_ang": 1.644, "bond_order": 0.74, "charge": -0.91, "hydrogen_bonds_accepted": 0, "angle_from_the_leaving_atom": 116}]}, {"point": "saddle 1", "what": "Between the two ends of its descents, Si2–F7 forms.", "unstable_mode_per_cm": "105i", "that_mode_mostly_changes": ["Si2–F7"], "free_energy_at_25_C_kJ_per_mol": {"ωB97M-V": 56.0, "PBE0-D3(BJ)": 56.6, "r²SCAN-D4": 46.4, "LC-ωPBE-D3(BJ)": 58.7, "CCSD(T)": 65.6, "ωB97M-V in C-PCM": 59.2}, "energy_without_thermal_terms_by_ωB97M-V_kJ_per_mol": -14.8, "centre": "Si2", "centre's_charge": 1.9, "centre's_neighbours": [{"atoms": "Si2–N5", "group": "NH₂(Si), which leaves", "length_ang": 1.853, "bond_order": 0.53, "charge": -0.94, "hydrogen_bonds_accepted": 0}, {"atoms": "Si2–O1", "group": "OH", "length_ang": 1.634, "bond_order": 0.76, "charge": -0.92, "hydrogen_bonds_accepted": 0, "angle_from_the_leaving_atom": 98}, {"atoms": "Si2–O3", "group": "OH", "length_ang": 1.616, "bond_order": 0.81, "charge": -0.92, "hydrogen_bonds_accepted": 0, "angle_from_the_leaving_atom": 100}, {"atoms": "Si2–O4", "group": "OH", "length_ang": 1.618, "bond_order": 0.79, "charge": -0.92, "hydrogen_bonds_accepted": 0, "angle_from_the_leaving_atom": 98}, {"atoms": "Si2–F7", "group": "F", "length_ang": 2.557, "bond_order": 0.12, "charge": -0.69, "hydrogen_bonds_accepted": 2, "angle_from_the_leaving_atom": 171}]}, {"point": "intermediate 1", "what": "an adduct", "molecules": "Si₂H₈NO₃F + 2 H₂O", "free_energy_at_25_C_kJ_per_mol": {"ωB97M-V": -13.9, "PBE0-D3(BJ)": -8.8, "r²SCAN-D4": -16.0, "LC-ωPBE-D3(BJ)": -10.2, "CCSD(T)": -10.8, "ωB97M-V in C-PCM": -10.5}, "energy_without_thermal_terms_by_ωB97M-V_kJ_per_mol": -86.7, "centre": "Si2", "centre's_charge": 1.9, "centre's_neighbours": [{"atoms": "Si2–N5", "group": "NH₂(Si), which leaves", "length_ang": 1.96, "bond_order": 0.42, "charge": -0.95, "hydrogen_bonds_accepted": 0}, {"atoms": "Si2–O1", "group": "OH", "length_ang": 1.681, "bond_order": 0.66, "charge": -0.88, "hydrogen_bonds_accepted": 1, "angle_from_the_leaving_atom": 87}, {"atoms": "Si2–O3", "group": "OH", "length_ang": 1.667, "bond_order": 0.71, "charge": -0.92, "hydrogen_bonds_accepted": 0, "angle_from_the_leaving_atom": 87}, {"atoms": "Si2–O4", "group": "OH", "length_ang": 1.666, "bond_order": 0.71, "charge": -0.92, "hydrogen_bonds_accepted": 0, "angle_from_the_leaving_atom": 87}, {"atoms": "Si2–F7", "group": "F", "length_ang": 1.71, "bond_order": 0.52, "charge": -0.64, "hydrogen_bonds_accepted": 0, "angle_from_the_leaving_atom": 179}]}, {"point": "saddle 2", "what": "Between the two ends of its descents, Si2–N5 breaks.", "unstable_mode_per_cm": "167i", "that_mode_mostly_changes": ["Si2–N5"], "free_energy_at_25_C_kJ_per_mol": {"ωB97M-V": -1.1, "PBE0-D3(BJ)": 6.3, "r²SCAN-D4": -3.1, "LC-ωPBE-D3(BJ)": 7.9, "CCSD(T)": 2.9, "ωB97M-V in C-PCM": 6.1}, "energy_without_thermal_terms_by_ωB97M-V_kJ_per_mol": -69.5, "centre": "Si2", "centre's_charge": 1.94, "centre's_neighbours": [{"atoms": "Si2–N5", "group": "NH₂(Si), which leaves", "length_ang": 2.366, "bond_order": 0.22, "charge": -0.97, "hydrogen_bonds_accepted": 0}, {"atoms": "Si2–O1", "group": "OH", "length_ang": 1.639, "bond_order": 0.75, "charge": -0.93, "hydrogen_bonds_accepted": 0, "angle_from_the_leaving_atom": 87}, {"atoms": "Si2–O3", "group": "OH", "length_ang": 1.657, "bond_order": 0.72, "charge": -0.91, "hydrogen_bonds_accepted": 0, "angle_from_the_leaving_atom": 78}, {"atoms": "Si2–O4", "group": "OH", "length_ang": 1.639, "bond_order": 0.75, "charge": -0.94, "hydrogen_bonds_accepted": 0, "angle_from_the_leaving_atom": 85}, {"atoms": "Si2–F7", "group": "F", "length_ang": 1.664, "bond_order": 0.55, "charge": -0.63, "hydrogen_bonds_accepted": 0, "angle_from_the_leaving_atom": 174}]}, {"point": "the products' complex", "molecules": "SiH₃O₃F + SiH₅N + 2 H₂O", "free_energy_at_25_C_kJ_per_mol": {"ωB97M-V": -34.6, "PBE0-D3(BJ)": -36.0, "r²SCAN-D4": -43.4, "LC-ωPBE-D3(BJ)": -28.3, "CCSD(T)": -35.5, "ωB97M-V in C-PCM": -33.8}, "energy_without_thermal_terms_by_ωB97M-V_kJ_per_mol": -89.8, "centre": "Si2", "centre's_charge": 1.98, "centre's_neighbours": [{"atoms": "Si2–N5", "group": "NH₂(Si), which leaves", "length_ang": 3.746, "bond_order": 0, "charge": -0.99, "hydrogen_bonds_accepted": 1}, {"atoms": "Si2–O1", "group": "OH", "length_ang": 1.622, "bond_order": 0.78, "charge": -0.94, "hydrogen_bonds_accepted": 0}, {"atoms": "Si2–O3", "group": "OH", "length_ang": 1.612, "bond_order": 0.81, "charge": -0.95, "hydrogen_bonds_accepted": 0}, {"atoms": "Si2–O4", "group": "OH", "length_ang": 1.623, "bond_order": 0.78, "charge": -0.95, "hydrogen_bonds_accepted": 0}, {"atoms": "Si2–F7", "group": "F", "length_ang": 1.626, "bond_order": 0.59, "charge": -0.6, "hydrogen_bonds_accepted": 0}], "imaginary_modes_counted_as_real_per_cm": ["11i"]}], "barrier": {"at_25_C_kJ_per_mol": {"ωB97M-V": 56.0, "PBE0-D3(BJ)": 56.6, "r²SCAN-D4": 46.4, "LC-ωPBE-D3(BJ)": 58.7, "CCSD(T)": 65.6, "ωB97M-V in C-PCM": 59.2}, "range_over_the_methods_kJ_per_mol": 19.2, "that_range_as_percent_of_ωB97M-V's_barrier": 34, "by_ωB97M-V_it_runs": "from the separate reactants to saddle 1", "its_parts_by_ωB97M-V_kJ_per_mol": {"energy_in_a_vacuum": -28.4, "the_continuum": 13.6, "zero_point_energy": 17.1, "thermal_enthalpy": -4.6, "minus_T_times_entropy": 58.3}, "the_same_rise_by_the_structures'_B3LYP-D4_kJ_per_mol": 56.7}, "rates": [{"celsius": 25, "barrier_by_ωB97M-V_kJ_per_mol": 56.0, "log10_of_the_rate_per_second_with_1_mol_per_L_of_etchant": {"ωB97M-V": 3.0, "PBE0-D3(BJ)": 2.9, "r²SCAN-D4": 4.7, "LC-ωPBE-D3(BJ)": 2.5, "CCSD(T)": 1.3, "ωB97M-V in C-PCM": 2.4}, "log10_of_the_dilute_rate_constant_from_the_separate_reactants_by_ωB97M-V_L_per_mol_s": 3.0}, {"celsius": 80, "barrier_by_ωB97M-V_kJ_per_mol": 67.0, "log10_of_the_rate_per_second_with_1_mol_per_L_of_etchant": {"ωB97M-V": 3.0, "PBE0-D3(BJ)": 2.9, "r²SCAN-D4": 4.4, "LC-ωPBE-D3(BJ)": 2.6, "CCSD(T)": 1.6, "ωB97M-V in C-PCM": 2.5}}], "net_reaction": {"about": "That bond's reaction with the neutral reagent, between separate molecules in the continuum with no explicit water, each at 1 mol/L but for water, which is pure. Against eight measured equilibria, ωB97M-V's net reactions are 28 kJ/mol (109%) too favourable for the four in which HF replaces a borate's OH, and 6 (47%) off on average for the rest. Against the NBS tables (Wagman et al., J. Phys. Chem. Ref. Data 11, Suppl. 2, 1982), ωB97M-V in SMD hydrates a lone HF 14 kJ/mol (43%) too weakly, and a water 4 kJ/mol (16%) too strongly, which by itself makes the side with HF too high.", "smiles": "F + O[Si](O)(O)N[SiH3] >> N[SiH3] + O[Si](O)(O)F", "free_energy_at_25_C_kJ_per_mol": {"ωB97M-V": -71.6, "PBE0-D3(BJ)": -68.0, "r²SCAN-D4": -76.7, "LC-ωPBE-D3(BJ)": -66.6, "CCSD(T)": -71.5, "ωB97M-V in C-PCM": -73.3}, "energy_without_thermal_terms_by_ωB97M-V_kJ_per_mol": -62.4}, "other_saddles_or_held_points": {"about": "These are the structures' own B3LYP-D4 energies, with no thermal terms, above the reactants' complex. None is on the paths above.", "list": [{"between": ["an adduct", "an adduct"], "is_a_saddle": true, "energy_kJ_per_mol": 30.0, "changing_bonds_ang": ["O–H 1.52", "O–H 1.03", "O–H 1.25", "O–H 1.17"]}, {"between": ["intermediate 1", "an adduct"], "is_a_saddle": true, "energy_kJ_per_mol": 37.0, "changing_bonds_ang": ["O–H 1.57", "N–H 1.66", "O–H 1.28", "O–H 1.02", "O–H 1.15", "O–H 1.04"]}, {"between": ["intermediate 1", "an adduct"], "is_a_saddle": true, "energy_kJ_per_mol": 39.3, "changing_bonds_ang": ["N–H 1.71", "O–H 1.23", "O–H 1.19", "O–H 1.02"]}, {"between": ["the reactants' complex", "an adduct"], "is_a_saddle": true, "energy_kJ_per_mol": 46.5, "changing_bonds_ang": ["Si–F 2.15", "F–H 1.30", "O–H 1.50", "O–H 1.08", "O–H 1.04"]}, {"between": ["the reactants' complex", "an adduct"], "is_a_saddle": true, "energy_kJ_per_mol": 52.2, "changing_bonds_ang": ["Si–F 1.90", "F–H 1.58", "O–H 1.20", "O–H 1.22"]}]}, "starts_in_the_search": 10509, "series": ["Si–NHSiH₃, with NH₂ or OH on the centre, in which what changes is the number of OH groups on the centre", "Si–NHSiH₃, with OH or F on the centre, in which what changes is the number of F groups on the centre", "Si(OH)–NHSiH₃, with OH or NHSiH₃ on the centre, in which what changes is the number of NHSiH₃ groups on the centre", "Si(OH)₃ bound to N, in which what changes is the group that leaves", "Si(OH)₃ bound to SiH₃ through a bridge, in which what changes is the bridge", "Si(OH)₃–NHSiH₃ with each etchant"], "structures_ang": {"the separate cluster": ["O 0.000 -0.064 -2.437", "Si -0.489 0.270 -0.905", "O 0.130 1.678 -0.326", "O -2.114 0.338 -1.137", "N 0.019 -0.865 0.258", "Si 0.918 -0.615 1.723", "H 0.947 -0.204 -2.588", "H -0.049 2.507 -0.793", "H -2.675 0.465 -0.358", "H -0.240 -1.836 0.075", "H 2.266 -0.049 1.460", "H 1.068 -1.937 2.377", "H 0.219 0.311 2.650"], "the reactants' complex": ["O -1.258 0.936 0.888", "Si -0.681 1.468 -0.570", "O -1.475 0.858 -1.857", "O -0.988 3.076 -0.726", "N 0.959 1.011 -0.552", "Si 2.051 0.682 0.757", "F -1.057 -1.751 -2.348", "O 0.095 -2.743 -0.501", "O -0.960 -1.685 1.689", "H -2.082 1.316 1.230", "H -1.354 -0.097 -2.059", "H -0.566 3.681 -0.098", "H 1.037 -2.511 -0.525", "H 2.164 -0.770 1.057", "H 1.575 1.374 1.977", "H 3.403 1.175 0.393", "H 1.383 0.939 -1.480", "H -1.081 -0.732 1.469", "H -0.261 -2.352 0.353", "H -0.544 -2.179 -1.547", "H -0.360 -1.695 2.451"], "saddle 1": ["O 0.183 -0.119 1.859", "Si -0.243 -0.346 0.298", "O -1.796 -0.144 -0.102", "O 0.873 -0.056 -0.837", "N -0.156 -2.197 0.276", "Si 1.505 -2.971 0.079", "F -0.204 2.178 0.701", "O 1.537 2.513 -1.129", "O -2.654 2.383 0.031", "H 0.211 0.838 2.054", "H -2.209 0.764 -0.113", "H 1.177 0.871 -1.045", "H -0.771 -2.546 -0.476", "H 1.341 -4.366 0.533", "H 1.829 -2.883 -1.353", "H 2.423 -2.208 0.941", "H -0.597 -2.552 1.138", "H 0.845 2.583 -0.410", "H 1.149 2.936 -1.909", "H -2.747 2.821 -0.829", "H -1.696 2.504 0.294"], "intermediate 1": ["O 0.086 -1.375 0.634", "Si -0.389 -1.157 -0.964", "O -1.997 -1.303 -1.384", "O 0.705 -0.539 -2.058", "N -0.797 0.695 -0.466", "Si -1.689 0.979 1.075", "F -0.037 -2.782 -1.365", "O 1.688 2.183 -0.021", "O 2.271 0.044 1.599", "H 1.483 -0.480 1.326", "H -2.248 -2.183 -1.697", "H 1.174 -1.212 -2.573", "H -1.313 1.107 -1.251", "H -0.692 1.078 2.157", "H -2.417 2.259 0.928", "H -2.640 -0.124 1.302", "H 0.311 -2.291 0.858", "H 0.094 1.232 -0.425", "H 2.283 2.152 -0.785", "H 2.121 0.254 2.533", "H 2.003 1.462 0.578"], "saddle 2": ["O 1.236 -1.280 0.403", "Si -0.331 -1.735 0.251", "O -1.326 -1.699 1.575", "O -1.003 -1.648 -1.241", "N -0.863 0.566 0.398", "Si -0.641 1.285 1.997", "F -0.064 -3.377 0.288", "O 2.089 0.957 -0.981", "O 0.070 0.302 -2.831", "H 1.533 -0.430 0.009", "H -1.447 -2.562 2.000", "H -0.723 -0.897 -1.822", "H -0.354 1.062 -0.338", "H 0.550 0.692 2.643", "H -1.855 1.028 2.800", "H -0.432 2.751 1.884", "H -1.846 0.572 0.111", "H 2.045 1.835 -0.570", "H 3.008 0.866 -1.281", "H -0.463 1.090 -3.017", "H 0.816 0.624 -2.276"], "the products' complex": ["O -1.836 -0.337 1.478", "Si -0.409 -0.260 0.713", "O 0.618 -1.235 1.484", "O -0.475 -0.598 -0.873", "N 3.194 -1.282 0.619", "Si 3.648 0.245 -0.111", "F 0.141 1.265 0.845", "O -3.981 0.676 0.135", "O -2.468 0.598 -2.203", "H -2.643 0.025 1.034", "H 1.582 -1.264 1.178", "H -1.168 -0.141 -1.427", "H 3.740 -1.539 1.447", "H 3.538 1.285 0.937", "H 5.028 0.261 -0.664", "H 2.690 0.511 -1.209", "H -4.777 0.119 0.139", "H -4.279 1.544 0.453", "H 3.212 -2.084 -0.017", "H -3.098 0.716 -1.455", "H -2.257 1.496 -2.501"]}, "run_times": ["search by a learned potential (OrbMol-v2) plus a model of solvation, 3 runs (8 to 21 atoms): 125 to 1,165 s each on 16 vCPUs (AMD EPYC).", "convergence of saddles, with the descents to their ends, by B3LYP-D4 in C-PCM water, in PySCF, 7 runs (21 atoms): 307 to 559 s each on 8 vCPUs (AMD EPYC, Intel Xeon).", "relaxation of the lowest candidates by B3LYP-D4 in C-PCM water, in PySCF, 3 runs (21 atoms): 285 to 368 s each on 8 vCPUs (AMD EPYC, Intel Xeon).", "vibrations by B3LYP-D4 in C-PCM water, in PySCF, 5 runs (21 atoms): 333 to 452 s each on 16 vCPUs (AMD EPYC, Intel Xeon).", "def2-TZVPD single points in PySCF, in four functionals in SMD water, and in ωB97M-V also in C-PCM and a vacuum, 14 runs (2 to 21 atoms): 11 to 502 s each on 4 vCPUs (AMD EPYC, Intel Xeon).", "relaxation of the lowest candidates by B3LYP-D4 in C-PCM water, in PySCF, 5 runs (2 to 13 atoms): 12 to 172 s each on 4 vCPUs (AMD EPYC).", "vibrations by B3LYP-D4 in C-PCM water, in PySCF, 5 runs (2 to 13 atoms): 7 to 272 s each on 4 vCPUs (AMD EPYC).", "search by a learned potential (OrbMol-v2) plus a model of solvation, 3 runs (2 to 8 atoms): 11 to 142 s each on 4 vCPUs (AMD EPYC)."]}